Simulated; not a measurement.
{"material": "amorphous BeSiO₃ on SiGe", "family": "amorphous insulators on silicon, germanium and other cubic channels", "design": {"channel": "SiGe", "host": "Be", "guest": "Si", "share": 0.5, "nitrogen": 0}, "what": "one periodic stack of amorphous BeSiO₃ and SiGe(001), with two interfaces", "formula": "Be30Ge44O106Si74", "method": "A stack is periodic, with two abrupt interfaces on SiGe(001), and has no native oxide, interlayer, hydrogen or fixed charge. The insulator has just enough extra anions to take the electrons of the faces' cut bonds. The channel is an unstrained, ordered cell of eight atoms, and not a random alloy. The insulator was melted and quenched between the faces by the learned potential PET-MAD, with every mass set to 25 u, under restraints that keep the channel whole, its back bonds free of anions, the anions apart and the film unpolarised. Then r²SCAN relaxed it for up to about eight steps at one k-point, with the channel's inner planes held, and lined up the two sides by the potentials at their atoms. The insulator's edges are medians over 6 cells of the glass alone, which PET-MAD quenched and r²SCAN relaxed. They are from PBE0 with 1/ε∞ of exact exchange, in one snapshot of PET-MAD's zero-point and 300 K vibrations. The channel's edges are HSE06's at r²SCAN's lattice, with the valence edge raised as spin–orbit coupling raises r²SCAN's. The code is our DFT code, but for the channel's lattice and spin–orbit shift and the glass's ε∞, which are VASP's.", "check_against_measurements": {"summary": "This method failed its check, against internal photoemission from one group on 12 channels and photoemission from seven groups on silicon. Between channels, a change in the insulator's conduction edge over the channel's valence edge was 0.68 eV off (root mean square), where 0.5 was allowed and predicting no change gives 0.70. A change of insulator was 0.69 eV off for electrons, against 0.64, and 0.87 for holes, against 0.92. Without silica, both were about twice as far off as predicting no change. Against internal photoemission, the conduction edges of insulators other than silica lay 0.5 eV too low on silicon, on average, and 0.5 eV too high on germanium. Barriers for holes were 0.7 eV too high on average, and Al₂O₃'s and HfO₂'s on silicon 0.9 to 2.3 eV too high. Nine of the alloy channels weren't compared, SiGe among them. The channel's gap, which the barrier for electrons subtracts, is unchecked, as are the density, the permittivity and the bonds.", "properties": {}}, "caveats": ["The potential feels no long-range field, and it sets where the ions near the interface end up, and so the interface's dipole. Melting eight pairs again in r²SCAN moved their mean barriers by up to 0.7 eV, and the standard errors leave that out.", "A stack has a gap if r²SCAN gives it over 0.3 eV at its one k-point. The others are averaged in, and the mean is unsound if they are the majority.", "By our own rule, a cell is partly crystallised if its cations' strongest Bragg peak is over half a perfect crystal's. Glassy ones have 0.15 to 0.4 of it, and some lie between.", "The hybrid's gaps of these glasses can miss those of real films by about 2 eV either way. Silica's is 9.9 eV against a measured 8.9 (Afanas'ev and Stesmans, 2000)."], "this_stack": {"electron_barrier_ev": 4.305, "hole_barrier_ev": 3.798, "r2scan_gap_at_one_k_point_ev": 0.917}, "mean_of_all_stacks": {"electron_barrier_ev": 3.663, "hole_barrier_ev": 4.439, "percent_with_a_gap": 90.0}, "partly_crystallised": false, "strongest_bragg_peak_of_the_cations": 0.156, "mean_atom_of_the_channel_faces": {"bonds_to_insulator_anions": 2.0, "bonds_to_insulator_cations": 0.0, "bonds_along_the_face": 0.0, "share_with_under_four_bonds": 0.0}, "largest_force_left_ev_angstrom": 0.093, "quench_ps": 14.1, "structure_from_learned_potential": {"lattice_angstrom": [[11.106, 0.0, 0.0], [0.0, 11.106, 0.0], [0.0, 0.0, 32.361]], "sites_fractional": [["Si", 0.0303, 0.0305, 0.4318], ["Ge", 0.2488, 0.2371, 0.4345], ["Si", 0.0267, 0.5233, 0.4259], ["Ge", 0.2146, 0.7469, 0.432], ["Si", 0.5253, 0.0288, 0.4275], ["Ge", 0.7325, 0.2381, 0.4307], ["Si", 0.5209, 0.5133, 0.4348], ["Ge", 0.7265, 0.7238, 0.4266], ["Si", 0.133, 0.3786, 0.3881], ["Ge", 0.3851, 0.131, 0.3858], ["Si", 0.1168, 0.8861, 0.3856], ["Ge", 0.3813, 0.6309, 0.3931], ["Si", 0.62, 0.3808, 0.3874], ["Ge", 0.8856, 0.1306, 0.3891], ["Si", 0.6217, 0.8787, 0.387], ["Ge", 0.8812, 0.6247, 0.3847], ["Si", 0.0069, 0.2546, 0.3448], ["Ge", 0.2511, 0.0034, 0.3439], ["Si", 0.0023, 0.7546, 0.3429], ["Ge", 0.2555, 0.5063, 0.3456], ["Si", 0.5052, 0.2557, 0.343], ["Ge", 0.7533, 0.003, 0.3452], ["Si", 0.5005, 0.752, 0.3451], ["Ge", 0.7487, 0.4995, 0.3435], ["Si", 0.1223, 0.125, 0.3003], ["Ge", 0.3778, 0.375, 0.3003], ["Si", 0.1223, 0.625, 0.3003], ["Ge", 0.3778, 0.875, 0.3003], ["Si", 0.6223, 0.125, 0.3003], ["Ge", 0.8778, 0.375, 0.3003], ["Si", 0.6223, 0.625, 0.3003], ["Ge", 0.8778, 0.875, 0.3003], ["Si", 0.0027, 0.0, 0.2574], ["Ge", 0.2472, 0.25, 0.2574], ["Si", 0.0027, 0.5, 0.2574], ["Ge", 0.2472, 0.75, 0.2574], ["Si", 0.5027, 0.0, 0.2574], ["Ge", 0.7472, 0.25, 0.2574], ["Si", 0.5027, 0.5, 0.2574], ["Ge", 0.7472, 0.75, 0.2574], ["Si", 0.1223, 0.375, 0.2145], ["Ge", 0.3778, 0.125, 0.2145], ["Si", 0.1223, 0.875, 0.2145], ["Ge", 0.3778, 0.625, 0.2145], ["Si", 0.6223, 0.375, 0.2145], ["Ge", 0.8778, 0.125, 0.2145], ["Si", 0.6223, 0.875, 0.2145], ["Ge", 0.8778, 0.625, 0.2145], ["Si", 0.0027, 0.25, 0.1716], ["Ge", 0.2472, 0.0, 0.1716], ["Si", 0.0027, 0.75, 0.1716], ["Ge", 0.2472, 0.5, 0.1716], ["Si", 0.5027, 0.25, 0.1716], ["Ge", 0.7472, 0.0, 0.1716], ["Si", 0.5027, 0.75, 0.1716], ["Ge", 0.7472, 0.5, 0.1716], ["Si", 0.1223, 0.125, 0.1287], ["Ge", 0.3778, 0.375, 0.1287], ["Si", 0.1223, 0.625, 0.1287], ["Ge", 0.3778, 0.875, 0.1287], ["Si", 0.6223, 0.125, 0.1287], ["Ge", 0.8778, 0.375, 0.1287], ["Si", 0.6223, 0.625, 0.1287], ["Ge", 0.8778, 0.875, 0.1287], ["Si", 0.0017, 0.0015, 0.0881], ["Ge", 0.247, 0.247, 0.0869], ["Si", 0.0025, 0.4992, 0.0859], ["Ge", 0.2479, 0.7523, 0.085], ["Si", 0.5063, 0.9966, 0.0847], ["Ge", 0.7526, 0.245, 0.085], ["Si", 0.5019, 0.5072, 0.0872], ["Ge", 0.7488, 0.7489, 0.0866], ["Si", 0.1214, 0.3712, 0.0446], ["Ge", 0.3789, 0.1238, 0.0444], ["Si", 0.1161, 0.8796, 0.0455], ["Ge", 0.3893, 0.6405, 0.0423], ["Si", 0.6245, 0.3796, 0.0482], ["Ge", 0.8921, 0.1238, 0.0422], ["Si", 0.637, 0.879, 0.0419], ["Ge", 0.8808, 0.6271, 0.0444], ["Si", 0.0217, 0.2379, 0.9988], ["Ge", 0.2362, 0.0083, 0.0021], ["Si", 0.9854, 0.7683, 0.0035], ["Ge", 0.2701, 0.486, 0.009], ["Si", 0.4794, 0.28, 0.01], ["Ge", 0.7858, 0.983, 0.9971], ["Si", 0.5416, 0.7408, 0.9991], ["Ge", 0.7458, 0.504, 0.0028], ["O", 0.6249, 0.1225, 0.4469], ["Be", 0.29, 0.0497, 0.7493], ["Si", 0.3305, 0.5138, 0.7334], ["O", 0.1877, 0.9888, 0.7738], ["O", 0.5963, 0.0372, 0.89], ["O", 0.0584, 0.6923, 0.9695], ["Be", 0.7851, 0.8265, 0.5759], ["O", 0.3258, 0.3864, 0.7085], ["O", 0.3608, 0.8774, 0.5338], ["O", 0.5907, 0.7843, 0.7161], ["O", 0.615, 0.6132, 0.9846], ["O", 0.8445, 0.7911, 0.7325], ["O", 0.1453, 0.8167, 0.56], ["Be", 0.871, 0.8866, 0.4878], ["Be", 0.4844, 0.508, 0.8857], ["Si", 0.6683, 0.8197, 0.8306], ["Be", 0.4695, 0.7279, 0.7109], ["Be", 0.564, 0.5615, 0.9428], ["O", 0.1974, 0.8267, 0.4793], ["Si", 0.9183, 0.6585, 0.6244], ["Be", 0.9431, 0.1297, 0.712], ["O", 0.4767, 0.6325, 0.9123], ["O", 0.9588, 0.4493, 0.4613], ["Si", 0.0326, 0.327, 0.8064], ["O", 0.9439, 0.0809, 0.5659], ["O", 0.721, 0.7169, 0.5531], ["Be", 0.1178, 0.947, 0.7312], ["Si", 0.1713, 0.7412, 0.8604], ["O", 0.5257, 0.2506, 0.8082], ["Si", 0.5038, 0.1191, 0.6478], ["O", 0.221, 0.5983, 0.7172], ["O", 0.2319, 0.8538, 0.6344], ["O", 0.8203, 0.9092, 0.5324], ["O", 0.2725, 0.0953, 0.9093], ["Be", 0.9599, 0.6163, 0.8772], ["O", 0.8735, 0.5751, 0.586], ["Si", 0.065, 0.3446, 0.5669], ["O", 0.5298, 0.2991, 0.5366], ["O", 0.4002, 0.0865, 0.8422], ["O", 0.247, 0.0045, 0.7033], ["O", 0.1152, 0.4122, 0.8385], ["Si", 0.5056, 0.779, 0.9064], ["O", 0.0135, 0.7479, 0.8685], ["Si", 0.0677, 0.3086, 0.6575], ["O", 0.8117, 0.1618, 0.7224], ["Be", 0.8619, 0.3665, 0.9335], ["Si", 0.4724, 0.9414, 0.5105], ["Be", 0.2378, 0.3223, 0.7623], ["O", 0.6741, 0.7354, 0.7905], ["O", 0.553, 0.1543, 0.6026], ["O", 0.8256, 0.094, 0.8701], ["O", 0.806, 0.8528, 0.8426], ["Si", 0.8694, 0.4045, 0.4975], ["Si", 0.719, 0.0617, 0.7094], ["O", 0.5719, 0.9268, 0.8196], ["Be", 0.0638, 0.3992, 0.8869], ["Be", 0.5625, 0.9762, 0.7731], ["Si", 0.5685, 0.3907, 0.8158], ["O", 0.6375, 0.499, 0.5746], ["Be", 0.3729, 0.1575, 0.8819], ["O", 0.004, 0.9695, 0.8346], ["O", 0.131, 0.1465, 0.9754], ["O", 0.9082, 0.3673, 0.8872], ["O", 0.9629, 0.966, 0.4692], ["Si", 0.7179, 0.0975, 0.9041], ["O", 0.0192, 0.1971, 0.8304], ["O", 0.1672, 0.4491, 0.5691], ["O", 0.9355, 0.2958, 0.9661], ["O", 0.8487, 0.5731, 0.8572], ["Be", 0.148, 0.9464, 0.8142], ["O", 0.6758, 0.9883, 0.7498], ["Be", 0.8015, 0.911, 0.6374], ["O", 0.4599, 0.434, 0.4697], ["Be", 0.5024, 0.989, 0.8584], ["O", 0.3004, 0.2554, 0.4891], ["Si", 0.5734, 0.1675, 0.5534], ["Si", 0.9661, 0.0946, 0.8594], ["O", 0.0088, 0.2029, 0.6816], ["O", 0.0504, 0.5427, 0.9059], ["O", 0.5872, 0.8614, 0.5096], ["O", 0.0375, 0.0892, 0.9033], ["O", 0.7626, 0.0387, 0.9478], ["Be", 0.2187, 0.1685, 0.516], ["O", 0.2129, 0.716, 0.9083], ["O", 0.134, 0.2219, 0.5501], ["O", 0.5496, 0.2312, 0.9702], ["O", 0.6921, 0.3918, 0.8442], ["O", 0.867, 0.6032, 0.6651], ["Be", 0.4119, 0.3571, 0.5064], ["O", 0.3509, 0.7952, 0.6981], ["O", 0.6951, 0.2429, 0.9124], ["O", 0.5875, 0.442, 0.7711], ["Be", 0.0835, 0.5351, 0.7098], ["O", 0.1155, 0.6237, 0.4456], ["O", 0.6211, 0.615, 0.4482], ["Si", 0.422, 0.1558, 0.7973], ["O", 0.9566, 0.3631, 0.5344], ["O", 0.0635, 0.6846, 0.6228], ["Si", 0.7515, 0.5721, 0.5581], ["Be", 0.0692, 0.0955, 0.5515], ["Si", 0.1399, 0.6198, 0.9358], ["O", 0.1005, 0.3197, 0.7639], ["O", 0.7221, 0.5955, 0.7293], ["O", 0.1097, 0.8038, 0.7228], ["O", 0.7894, 0.5163, 0.5132], ["O", 0.4581, 0.5894, 0.7274], ["O", 0.7454, 0.965, 0.5984], ["Si", 0.8095, 0.0367, 0.5599], ["O", 0.7893, 0.7807, 0.4735], ["Si", 0.3142, 0.9192, 0.67], ["O", 0.8866, 0.8602, 0.9848], ["Be", 0.3128, 0.9542, 0.9166], ["Be", 0.2213, 0.7371, 0.7123], ["O", 0.377, 0.3737, 0.9954], ["O", 0.7856, 0.2982, 0.4786], ["Si", 0.5604, 0.2905, 0.9237], ["O", 0.3034, 0.2051, 0.7743], ["Si", 0.2968, 0.5008, 0.5845], ["O", 0.8572, 0.794, 0.6171], ["Be", 0.597, 0.5356, 0.7402], ["O", 0.7848, 0.4691, 0.953], ["O", 0.2802, 0.921, 0.9611], ["O", 0.0789, 0.4366, 0.6794], ["Si", 0.7089, 0.7403, 0.7407], ["Si", 0.3271, 0.3342, 0.6603], ["O", 0.9, 0.3869, 0.8063], ["O", 0.9993, 0.7754, 0.7918], ["Be", 0.2091, 0.5046, 0.8171], ["O", 0.1431, 0.3056, 0.912], ["O", 0.2321, 0.5327, 0.9589], ["O", 0.715, 0.1374, 0.5441], ["O", 0.9832, 0.5958, 0.7342], ["O", 0.4422, 0.0438, 0.7649], ["O", 0.7952, 0.9579, 0.681], ["O", 0.9877, 0.9995, 0.7249], ["Be", 0.8892, 0.9123, 0.7142], ["O", 0.1313, 0.1276, 0.4493], ["O", 0.4331, 0.2374, 0.663], ["Si", 0.9443, 0.8317, 0.8312], ["O", 0.4175, 0.8873, 0.8915], ["O", 0.2078, 0.8741, 0.8485], ["O", 0.0078, 0.3238, 0.6113], ["O", 0.5317, 0.8113, 0.9555], ["O", 0.447, 0.2564, 0.8974], ["O", 0.4354, 0.9722, 0.4623], ["O", 0.3487, 0.4448, 0.6281], ["O", 0.616, 0.7674, 0.8743], ["O", 0.4226, 0.9953, 0.6488], ["O", 0.6102, 0.1029, 0.6802], ["Be", 0.5338, 0.4294, 0.5575], ["Be", 0.7015, 0.7953, 0.5128], ["Si", 0.1474, 0.1673, 0.9217], ["O", 0.5527, 0.4381, 0.924], ["Si", 0.2189, 0.8861, 0.5238], ["Si", 0.8314, 0.4314, 0.8479], ["O", 0.2078, 0.2646, 0.6479], ["O", 0.485, 0.0715, 0.5322], ["O", 0.2097, 0.6322, 0.8322], ["O", 0.281, 0.6445, 0.5938], ["Be", 0.8617, 0.5872, 0.7106], ["O", 0.3953, 0.4626, 0.5493], ["Be", 0.0015, 0.7323, 0.7461], ["O", 0.1784, 0.0294, 0.5272], ["O", 0.4729, 0.4668, 0.8433], ["O", 0.2872, 0.4587, 0.7784], ["Si", 0.1812, 0.749, 0.6031]]}, "structure_after_r2scan": {"lattice_angstrom": [[11.106, 0.0, 0.0], [0.0, 11.106, 0.0], [0.0, 0.0, 32.361]], "sites_fractional": [["Si", 0.022, 0.0256, 0.4287], ["Ge", 0.2392, 0.2334, 0.4318], ["Si", 0.0193, 0.5197, 0.4243], ["Ge", 0.2089, 0.7436, 0.4299], ["Si", 0.519, 0.0233, 0.4235], ["Ge", 0.7246, 0.2353, 0.4276], ["Si", 0.5155, 0.5088, 0.4313], ["Ge", 0.7216, 0.7205, 0.4244], ["Si", 0.127, 0.3758, 0.3871], ["Ge", 0.3793, 0.1313, 0.3842], ["Si", 0.1138, 0.8823, 0.3843], ["Ge", 0.3758, 0.6307, 0.3926], ["Si", 0.616, 0.3778, 0.3854], ["Ge", 0.8795, 0.1306, 0.3875], ["Si", 0.6188, 0.8738, 0.3851], ["Ge", 0.8771, 0.6238, 0.3835], ["Si", 0.0037, 0.2523, 0.3436], ["Ge", 0.2482, 0.0007, 0.3429], ["Si", 0.9995, 0.7523, 0.3419], ["Ge", 0.2522, 0.5038, 0.3451], ["Si", 0.502, 0.2536, 0.3417], ["Ge", 0.7506, 0.0, 0.3441], ["Si", 0.4969, 0.7486, 0.344], ["Ge", 0.7465, 0.4968, 0.3424], ["Si", 0.1223, 0.125, 0.3003], ["Ge", 0.3778, 0.375, 0.3003], ["Si", 0.1223, 0.625, 0.3003], ["Ge", 0.3778, 0.875, 0.3003], ["Si", 0.6223, 0.125, 0.3003], ["Ge", 0.8778, 0.375, 0.3003], ["Si", 0.6223, 0.625, 0.3003], ["Ge", 0.8778, 0.875, 0.3003], ["Si", 0.0027, 0.0, 0.2574], ["Ge", 0.2472, 0.25, 0.2574], ["Si", 0.0027, 0.5, 0.2574], ["Ge", 0.2472, 0.75, 0.2574], ["Si", 0.5027, 0.0, 0.2574], ["Ge", 0.7472, 0.25, 0.2574], ["Si", 0.5027, 0.5, 0.2574], ["Ge", 0.7472, 0.75, 0.2574], ["Si", 0.1223, 0.375, 0.2145], ["Ge", 0.3778, 0.125, 0.2145], ["Si", 0.1223, 0.875, 0.2145], ["Ge", 0.3778, 0.625, 0.2145], ["Si", 0.6223, 0.375, 0.2145], ["Ge", 0.8778, 0.125, 0.2145], ["Si", 0.6223, 0.875, 0.2145], ["Ge", 0.8778, 0.625, 0.2145], ["Si", 0.0027, 0.25, 0.1716], ["Ge", 0.2472, 0.0, 0.1716], ["Si", 0.0027, 0.75, 0.1716], ["Ge", 0.2472, 0.5, 0.1716], ["Si", 0.5027, 0.25, 0.1716], ["Ge", 0.7472, 0.0, 0.1716], ["Si", 0.5027, 0.75, 0.1716], ["Ge", 0.7472, 0.5, 0.1716], ["Si", 0.1223, 0.125, 0.1287], ["Ge", 0.3778, 0.375, 0.1287], ["Si", 0.1223, 0.625, 0.1287], ["Ge", 0.3778, 0.875, 0.1287], ["Si", 0.6223, 0.125, 0.1287], ["Ge", 0.8778, 0.375, 0.1287], ["Si", 0.6223, 0.625, 0.1287], ["Ge", 0.8778, 0.875, 0.1287], ["Si", 0.0012, 0.9997, 0.0872], ["Ge", 0.2482, 0.2446, 0.0867], ["Si", 0.0023, 0.497, 0.0852], ["Ge", 0.2481, 0.7512, 0.0852], ["Si", 0.506, 0.995, 0.0842], ["Ge", 0.7531, 0.2439, 0.0848], ["Si", 0.5028, 0.5049, 0.0865], ["Ge", 0.7506, 0.7464, 0.0862], ["Si", 0.1198, 0.3651, 0.0437], ["Ge", 0.377, 0.1195, 0.0428], ["Si", 0.1123, 0.872, 0.0445], ["Ge", 0.3835, 0.6341, 0.0414], ["Si", 0.6216, 0.3731, 0.0466], ["Ge", 0.8873, 0.1185, 0.0402], ["Si", 0.6332, 0.8705, 0.0406], ["Ge", 0.8777, 0.621, 0.0422], ["Si", 0.0214, 0.2307, 0.9972], ["Ge", 0.2337, 0.9991, 0.0019], ["Si", 0.9823, 0.7621, 0.0009], ["Ge", 0.2672, 0.4786, 0.0076], ["Si", 0.4757, 0.2754, 0.0075], ["Ge", 0.7813, 0.9725, 0.9959], ["Si", 0.5357, 0.7285, 0.9985], ["Ge", 0.7396, 0.4968, 0.0006], ["O", 0.6206, 0.1154, 0.4424], ["Be", 0.2753, 0.0348, 0.7472], ["Si", 0.3133, 0.5018, 0.7314], ["O", 0.1699, 0.9773, 0.7713], ["O", 0.5916, 0.0188, 0.8856], ["O", 0.0514, 0.6874, 0.9653], ["Be", 0.7718, 0.824, 0.5734], ["O", 0.326, 0.3904, 0.7001], ["O", 0.3523, 0.877, 0.5301], ["O", 0.5561, 0.7961, 0.7356], ["O", 0.6061, 0.6012, 0.9814], ["O", 0.8158, 0.7847, 0.7325], ["O", 0.1369, 0.8135, 0.558], ["Be", 0.8612, 0.8851, 0.4855], ["Be", 0.4784, 0.4935, 0.8822], ["Si", 0.6617, 0.8021, 0.8328], ["Be", 0.4441, 0.7272, 0.7205], ["Be", 0.5482, 0.5465, 0.9411], ["O", 0.1866, 0.8229, 0.4772], ["Si", 0.903, 0.6541, 0.6216], ["Be", 0.9314, 0.1197, 0.7071], ["O", 0.4629, 0.6171, 0.91], ["O", 0.947, 0.4508, 0.4598], ["Si", 0.0224, 0.3061, 0.8053], ["O", 0.9324, 0.0741, 0.5635], ["O", 0.7092, 0.7155, 0.5499], ["Be", 0.097, 0.9371, 0.7299], ["Si", 0.1657, 0.7225, 0.8569], ["O", 0.5187, 0.2328, 0.8031], ["Si", 0.4857, 0.1043, 0.6443], ["O", 0.2001, 0.5864, 0.7179], ["O", 0.2197, 0.8378, 0.6335], ["O", 0.8035, 0.9097, 0.5289], ["O", 0.2687, 0.0819, 0.9063], ["Be", 0.9533, 0.5987, 0.8752], ["O", 0.8551, 0.5695, 0.5839], ["Si", 0.0491, 0.3389, 0.5652], ["O", 0.5145, 0.2943, 0.5358], ["O", 0.3963, 0.0684, 0.8384], ["O", 0.2288, 0.9946, 0.7007], ["O", 0.1055, 0.3953, 0.8358], ["Si", 0.4927, 0.764, 0.9062], ["O", 0.0084, 0.7293, 0.8659], ["Si", 0.0536, 0.3009, 0.6553], ["O", 0.8013, 0.1625, 0.7126], ["Be", 0.8615, 0.3581, 0.9321], ["Si", 0.4631, 0.9354, 0.5047], ["Be", 0.2248, 0.2983, 0.7642], ["O", 0.677, 0.7057, 0.7959], ["O", 0.5289, 0.1304, 0.5977], ["O", 0.8208, 0.0783, 0.8697], ["O", 0.7987, 0.8399, 0.8444], ["Si", 0.8567, 0.4023, 0.4954], ["Si", 0.7044, 0.0614, 0.7057], ["O", 0.5648, 0.9012, 0.8162], ["Be", 0.0573, 0.3838, 0.885], ["Be", 0.5503, 0.9365, 0.764], ["Si", 0.5603, 0.3731, 0.812], ["O", 0.6166, 0.5008, 0.5709], ["Be", 0.3694, 0.1412, 0.8782], ["O", 0.9983, 0.9529, 0.8351], ["O", 0.1309, 0.1398, 0.9737], ["O", 0.9007, 0.3523, 0.8851], ["O", 0.9522, 0.9638, 0.4661], ["Si", 0.7092, 0.0819, 0.9022], ["O", 0.0138, 0.1786, 0.8301], ["O", 0.1518, 0.4431, 0.5655], ["O", 0.9387, 0.2862, 0.9628], ["O", 0.8443, 0.5559, 0.8535], ["Be", 0.1371, 0.9313, 0.8121], ["O", 0.6639, 0.9974, 0.7477], ["Be", 0.7898, 0.9055, 0.6352], ["O", 0.4537, 0.4261, 0.4653], ["Be", 0.4983, 0.9708, 0.854], ["O", 0.2872, 0.253, 0.4864], ["Si", 0.5596, 0.1612, 0.5504], ["Si", 0.961, 0.0778, 0.86], ["O", 0.0095, 0.184, 0.6773], ["O", 0.0438, 0.5272, 0.904], ["O", 0.5748, 0.851, 0.5019], ["O", 0.0344, 0.0735, 0.9034], ["O", 0.7498, 0.025, 0.9464], ["Be", 0.2061, 0.1666, 0.514], ["O", 0.2084, 0.6983, 0.9046], ["O", 0.1191, 0.2174, 0.5475], ["O", 0.5404, 0.2223, 0.9671], ["O", 0.684, 0.3754, 0.8403], ["O", 0.8499, 0.6051, 0.6628], ["Be", 0.3984, 0.3557, 0.5027], ["O", 0.3327, 0.7852, 0.6994], ["O", 0.6857, 0.227, 0.9089], ["O", 0.5779, 0.4261, 0.7671], ["Be", 0.0597, 0.5233, 0.71], ["O", 0.1134, 0.6176, 0.4423], ["O", 0.6181, 0.6087, 0.4443], ["Si", 0.4193, 0.1324, 0.7928], ["O", 0.9421, 0.358, 0.5322], ["O", 0.0489, 0.6742, 0.6181], ["Si", 0.7342, 0.5694, 0.5555], ["Be", 0.0578, 0.0899, 0.5494], ["Si", 0.1325, 0.6077, 0.9337], ["O", 0.0895, 0.2938, 0.7626], ["O", 0.6893, 0.5979, 0.7245], ["O", 0.0909, 0.7928, 0.7207], ["O", 0.7738, 0.512, 0.511], ["O", 0.4375, 0.586, 0.7302], ["O", 0.7331, 0.9601, 0.5959], ["Si", 0.7965, 0.0347, 0.5581], ["O", 0.7841, 0.776, 0.4713], ["Si", 0.2979, 0.9063, 0.6694], ["O", 0.885, 0.8544, 0.9814], ["Be", 0.3101, 0.9437, 0.9159], ["Be", 0.2032, 0.7251, 0.7123], ["O", 0.3784, 0.373, 0.9915], ["O", 0.7768, 0.2946, 0.4754], ["Si", 0.553, 0.2774, 0.9204], ["O", 0.2997, 0.1846, 0.7698], ["Si", 0.2834, 0.4937, 0.5788], ["O", 0.8469, 0.7909, 0.6134], ["Be", 0.5745, 0.5263, 0.7388], ["O", 0.7813, 0.4573, 0.9513], ["O", 0.2753, 0.9133, 0.9602], ["O", 0.0558, 0.4257, 0.6794], ["Si", 0.6874, 0.731, 0.7463], ["Si", 0.3184, 0.3303, 0.6542], ["O", 0.8903, 0.3653, 0.8041], ["O", 0.9815, 0.7662, 0.79], ["Be", 0.1992, 0.4848, 0.8147], ["O", 0.1401, 0.2909, 0.9082], ["O", 0.2233, 0.5217, 0.9577], ["O", 0.7037, 0.1378, 0.5432], ["O", 0.9587, 0.5887, 0.7326], ["O", 0.4292, 0.0168, 0.7611], ["O", 0.7764, 0.9487, 0.6787], ["O", 0.9669, 0.9891, 0.7231], ["Be", 0.8631, 0.9047, 0.7147], ["O", 0.1241, 0.1223, 0.4453], ["O", 0.4133, 0.2232, 0.657], ["Si", 0.9352, 0.8173, 0.8314], ["O", 0.4074, 0.8722, 0.8896], ["O", 0.2033, 0.8523, 0.8424], ["O", 0.9901, 0.3195, 0.6095], ["O", 0.5165, 0.7978, 0.9549], ["O", 0.4417, 0.2424, 0.8931], ["O", 0.4239, 0.965, 0.4566], ["O", 0.3467, 0.4331, 0.6195], ["O", 0.6091, 0.7532, 0.8765], ["O", 0.4084, 0.9782, 0.6476], ["O", 0.5955, 0.0964, 0.6753], ["Be", 0.5156, 0.4261, 0.5548], ["Be", 0.6927, 0.7938, 0.5097], ["Si", 0.1448, 0.1543, 0.9203], ["O", 0.5482, 0.4256, 0.9199], ["Si", 0.2095, 0.883, 0.5216], ["Si", 0.8232, 0.4142, 0.8456], ["O", 0.1938, 0.2716, 0.6417], ["O", 0.4827, 0.0684, 0.5232], ["O", 0.2008, 0.6134, 0.828], ["O", 0.2675, 0.6365, 0.5891], ["Be", 0.8377, 0.5924, 0.7082], ["O", 0.3784, 0.4604, 0.5419], ["Be", 0.9899, 0.7204, 0.7457], ["O", 0.1667, 0.0258, 0.5243], ["O", 0.4654, 0.451, 0.8396], ["O", 0.2733, 0.4356, 0.7749], ["Si", 0.1682, 0.7397, 0.6003]]}, "definitions": "The barrier for holes is the channel's valence edge less the insulator's, and that for electrons is the insulator's conduction edge less the channel's. By our own rule, the glass's valence edge passes over one filled level for every 20 anions, which in oxides usually puts it 0.2 to 0.7 eV under the highest, and with nitrogen can put it further. Its conduction edge passes over up to as many empty levels that are spread over fewer than ten atoms.", "run_times": ["r²SCAN and HSE06 on the channel's crystal in our DFT code (8 atoms): 40 s on 16 vCPUs (AMD EPYC).", "melt, quench and vibrations of the glass with PET-MAD, 6 runs (130 atoms): 3,384 to 3,526 s each on 4 vCPUs (AMD EPYC).", "r²SCAN relaxation of the glass in our DFT code, 6 runs (130 atoms): 120 to 765 s each on 16 vCPUs (AMD EPYC, Intel Xeon).", "levels of the glass in our DFT code, once with HSE06 and twice with dielectric-dependent PBE0, 6 runs (130 atoms): 273 to 659 s each on 16 vCPUs (AMD EPYC, Intel Xeon).", "melt and quench of the insulator on the channel with PET-MAD, 10 runs (254 atoms): 1,217 to 1,879 s each on 16 vCPUs (AMD EPYC).", "r²SCAN relaxation of the stack in our DFT code, 10 runs (254 atoms): 165 to 442 s each on 16 vCPUs (AMD EPYC, Intel Xeon)."]}